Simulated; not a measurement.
{"formula": "ZrP2O7", "space_group": "Pa-3", "property": "band gap under pressure", "method": {"name": "r²SCAN, from cells of slightly less and more volume with the shape and atoms relaxed, at 0 K", "program": "dft", "known_error": "In our tests of r²SCAN on nine mostly stiff crystals without moments, the gap's dE/d ln V was on average 1.0 eV from the measured one and its dE/dP 7 meV per GPa, though a soft crystal's error per GPa can be many times that."}, "notes": ["The remaining notes are on the crystal's structure and ground state.", "A real form can lie above another if it is made at high pressure or temperature. DFT can also misrank two forms, as r²SCAN puts rutile above anatase, and hcp Co above bcc.", "The gap in r²SCAN is typically 20 to 30% too narrow, by our tests."], "structure": {"cell": {"a": 8.469}, "sites": [["Zr", "4a", 0, 0, 0], ["P", "8c", 0.3927, 0.3927, 0.3927], ["O", "4b", 0.5, 0.5, 0.5], ["O", "24d", 0.0572, 0.724, 0.4216]], "relaxed_in": "r²SCAN", "starting_structure": "a calculated one from the Materials Project"}, "values": {"gap_slope_with_pressure_meV_per_GPa": 55.2, "gap_slope_with_log_volume_eV": -7.63, "least_direct_gap_slope_with_log_volume_eV": -7.45, "hydrostatic_bulk_modulus_GPa": 138}, "measured": ["Measured: bulk modulus 39 GPa."], "ground_state": {"method": "r²SCAN", "program": "dft", "energy_above_hull_meV_per_atom": 18, "band_gap_eV": 5.31, "magnetic_order": "none"}, "notes_on_the_results": {"notes": ["With 2% less and more volume (steps of 0.02 in ln V), and the shape and atoms relaxed, the pressure changes by +2.82 and −2.72 GPa, which is a bulk modulus of 138 GPa.", "The r²SCAN gap changes by +149 meV when squeezed and by −156 meV when stretched, so dE/d ln V is −7.63 eV and dE/dP is 55.2 meV per GPa.", "The least direct gap changes by +145 meV when squeezed and by −153 meV when stretched, so its dE/d ln V is −7.45 eV and its dE/dP is 53.9 meV per GPa.", "The remaining notes are on the crystal's structure and ground state.", "The crystal lies 18 meV per atom above another structure of this formula, one built by analogy with a form of HfP₂O₇, in space group P2_1/c."]}, "run_times": {"this_property": ["r²SCAN relaxation in a fixed cell, 3 runs (40 atoms, 5×5×5 k-mesh): from 33 s (3 steps) to 61 s (6 steps) on 16 vCPUs (AMD EPYC), summing to 2.6 min.", "r²SCAN single point with band energies, 3 runs (40 atoms, 3×3×3 k-mesh, bands at 8 k-points): 7 to 10 s each on 16 vCPUs (AMD EPYC), summing to 25 s.", "Together these used 48 vCPU-minutes."]}}